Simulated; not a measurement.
{"fragment": "CH2OH", "formula": "CH3O", "face": "Mo(111)", "about": "Part of a network of reactions for the thermal atomic layer deposition of Mo on itself. The slab was cut from the crystal at rev-vdW-DF2's lattice (a = 3.149 Å), and is 9.7 Å thick, with its lowest 50% of atoms held. In rev-vdW-DF2 its surface energy is 8% above that of the lowest face that was tried, (110). In rev-vdW-DF2's tests of this slab with Cl, CO and an adatom, a finer k-mesh than the energies' moved an energy of adsorption by up to 0.03 eV (1.5%), a wider cell (where the site was the same) by 0.010 eV (0.6%), and more held layers by 0.06 eV (3.7%), where the percentages are of those energies' mean size.", "method": "Plane-wave PAW DFT. rev-vdW-DF2 made the structures and vibrations, from starts that learned potentials proposed, and r²SCAN+rVV10, optB88-vdW and RPBE are single points on those structures. optB88-vdW is close kin to rev-vdW-DF2, so their agreement shows little, and RPBE has no dispersion, so it binds large fragments too weakly. A star marks what is adsorbed. Each fragment is alone in its cell on a clean face, where a film that grows is crowded and rough. Energies are electronic, with no zero-point energy unless they say so. The slab is Mo84, with its lowest 42 atoms held, in a cell of 1.20 nm² by 25 Å, with a dipole correction. Its k-mesh is 2×2 shifted for structures and 3×3 shifted for energies, which are extrapolated from a Gaussian smearing of 0.2 eV. Each energy had a search for lower electronic states. rev-vdW-DF2's also tested for a magnet, and the other methods have spin only where it found one. Free molecules and solids were relaxed in rev-vdW-DF2 too, in cells and meshes of their own, and each method has one cutoff for them and the slab. Atoms count as bonded within 1.22 times the sum of their covalent radii plus 0.1 Å, and hollows of different stacking aren't told apart. Wavenumbers are with the slab held still, so by the reduced mass the stretch of a bond to one of its atoms is too low, by up to about half where that atom is much the lighter.", "search": "The learned potential PET-MAD relaxed 40 starts, which were made by docking it at random sites. It then tried 16 changes to the lowest. Another learned potential relaxed 96 more starts. DFT relaxed 5 of the proposed structures.", "known_errors": ["Against 9 binding energies of H, O and small molecules on Ru, Rh and Ir, derived from measurements, the mean absolute error was 0.33 eV (29% of the mean size) in rev-vdW-DF2, 0.49 (43%) in r²SCAN+rVV10, 0.33 (29%) in optB88-vdW and 0.29 (25%) in RPBE. In rev-vdW-DF2, all of them were too strong. RPBE's error is mostly that of NH₃ and two alkanes, which it binds too weakly or not at all. In rev-vdW-DF2, 7 differences between them of over 0.2 eV (0.61 on average) were 25% off, and 100% had the right sign. So rev-vdW-DF2 missed our pass mark (0.2 eV and 25%, with differences under 50% off and 85% right in sign). Trends between faces are barely tested. No measured case had a halogen, a precursor or a large ligand, or was on Mo or a compound.", "A random 75 early fragments were searched again, about three times as hard and from another seed. In rev-vdW-DF2 that found a state over 0.1 eV lower (3% of a mean formation energy) in 6 of them, by at most 0.8 eV. The larger ones among them had had about 50 to 65 starts on PET-MAD, where later ones have 112."], "formation_energy_eV": {"reaction": "CH4(g) + H2O(g) → CH2OH* + 1.5 H2(g)", "rev-vdW-DF2": 0.5, "r²SCAN+rVV10": 0.46, "optB88-vdW": 0.49, "RPBE": 1.3, "range": "0.84 eV, 122% of their mean size (0.04 eV without RPBE)", "signs": "agree"}, "in_rev-vdW-DF2": {"bonded": "C to 2 Mo; O to 1 Mo", "bonds_to_the_slab_Å": {"C1–Mo(s)": [2.25, 2.53], "O4–Mo(s)": [2.26]}, "own_bonds_Å": {"C1–H2": 1.14, "C1–H3": 1.1, "C1–O4": 1.49, "O4–H5": 0.99}, "bader_charge_e": -0.55, "bader_charges_e": {"C1": 0.0, "H2": -0.05, "H3": 0.03, "O4": -1.06, "H5": 0.53}, "work_function_eV": {"clean": 4.27, "with_it": 4.17}, "d_band_centre_of_the_bonded_atoms_when_clean_eV": -0.13, "largest_move_of_a_slab_atom_Å": 0.09, "wavenumbers_cm-1": "102 168 237 297 401 491 583 796 1042 1195 1256 1360 2576 2949 3245", "poses_and_their_eV_above_it_on_the_structures_mesh": [["C to 2 Mo; O to 1 Mo", 0.0], ["C to 2 Mo; O to 1 Mo", 0.1], ["C to 2 Mo; O to 1 Mo", 0.11], ["C to 1 Mo; O to 2 Mo", 0.29]], "structure_Å": "C1 0.00 0.00 1.49; H2 0.44 -0.94 1.97; H3 0.42 0.79 2.13; O4 -1.45 -0.02 1.83; H5 -1.79 -0.90 1.53; Mo(s) 0.21 0.61 -0.67; Mo(s) 1.01 -1.82 0.05; Mo(s) -2.36 1.08 0.08"}, "run_times": ["a search for a fragment's poses with the learned potential PET-MAD (89 atoms): 206 s on 16 vCPUs (Intel Xeon).", "relaxations with a learned potential, and not DFT (89 atoms): 20 s on one shared H100.", "rev-vdW-DF2 relaxation of a slab, 6 runs (84 to 89 atoms): 71 to 578 s each on 16 vCPUs (AMD EPYC, Intel Xeon).", "rev-vdW-DF2 single point on a slab, with a search for lower electronic states, 3 runs (84 to 89 atoms): 55 to 929 s each on 16 vCPUs (AMD EPYC, Intel Xeon).", "r²SCAN+rVV10 single point on a slab, with a search for lower electronic states, 2 runs (84 to 89 atoms): 183 to 232 s each on 16 vCPUs (AMD EPYC).", "optB88-vdW single point on a slab, with a search for lower electronic states, 2 runs (84 to 89 atoms): 81 to 402 s each on 16 vCPUs (Intel Xeon).", "RPBE single point on a slab, with a search for lower electronic states, 2 runs (84 to 89 atoms): 168 to 200 s each on 16 vCPUs (Intel Xeon).", "rev-vdW-DF2 force constants of an adsorbate by finite differences in the DFT code (89 atoms): 580 s on 16 vCPUs (AMD EPYC)."]}